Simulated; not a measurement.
{"formula": "LiNiIrF6", "space_group": "P4_2nm", "property": "band gap", "method": {"name": "HSE06, without phonons or spin–orbit coupling, but for the values that name the coupling", "program": "dft", "known_error": "In our tests on 44 magnetic insulators of 3d metals, HSE06 missed the measured gap, mostly an edge of absorption, by 0.7 eV on average, and was usually too wide."}, "notes": ["Whether the gap is direct is judged in the zone of the magnetic cell, which is twice as large as the crystal's primitive cell and folds its bands.", "Excitations within a partly filled d shell can absorb light far below this gap.", "That is with the moments along c, and is only an estimate, since a magnet's band edges may be other states in the two methods.", "The remaining notes are on the crystal's structure and ground state.", "r²SCAN+U can choose the wrong magnetic order, or give one to a crystal that really has none."], "caution": "The crystal's structure or ground state is in some doubt; see the notes after the results.", "values": {"band_gap_eV": 4.28, "gap_type": "indirect, but nearly direct", "least_direct_gap_eV": 4.29, "band_gap_with_spin_orbit_eV": 4.04, "sizes_of_the_largest_moments_within_atomic_spheres_μB": {"Ni": 1.76}}, "structure": {"cell": {"a": 4.649, "c": 9.297}, "sites": [["Li", "2a", 0, 0, 0], ["Ni", "2a", 0, 0, 0.3297], ["Ir", "2a", 0, 0, 0.6659], ["F", "4c", 0.1941, 0.1941, 0.498], ["F", "4c", 0.1946, 0.1946, 0.1645], ["F", "4c", 0.1953, 0.1953, 0.8332]], "relaxed_in": "r²SCAN+U (U = 2.4 eV on Ni)", "starting_structure": "a calculated one from the Alexandria database"}, "ground_state": {"method": "r²SCAN+U", "program": "dft", "energy_above_hull_meV_per_atom": 19, "band_gap_eV": 2.65, "band_gap_with_spin_orbit_eV": 2.41, "magnetic_order": "antiferromagnetic"}, "notes_on_the_results": {"notes": ["The gap with spin–orbit coupling is HSE06's, less the 0.24 eV that the coupling takes from the gap in r²SCAN+U on this structure.", "The remaining notes are on the crystal's structure and ground state.", "The ground state's band edges weren't searched for again with spin–orbit coupling, so its gap with that may be too wide."]}, "run_times": {"this_property": ["HSE06 single point with band energies (36 atoms, 45 k-points, bands at 8 k-points, spin-polarised): 1.8 min on 32 vCPUs (AMD EPYC)."]}}